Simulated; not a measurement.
{"material": "GaN with Lu on 33.3% of the cation sites, as a (0001) film at +3% biaxial strain", "wanted": "its permittivity, stiffness and piezoelectric constants", "series": ["GaN with 16 X on cation sites, in a cell of 48 formula units, as a film at +3% strain: the element X changes", "GaN with n Lu on cation sites, in a cell of 48 formula units, as a film at +3% strain: the number n changes", "GaN with 16 Lu on cation sites, in a cell of 48 formula units, as a film: the strain changes"], "method": "Plane-wave PAW DFT in our DFT code, at 0 K, in a neutral periodic cell of 48 formula units, Ga32Lu16N48, with a smooth cutoff centred at 570 eV (510 in HSE06). Structures were searched with the learned potential PET-MAD, and relaxed on the forces of r²SCAN+rVV10. The cations are in one fixed quasi-random arrangement. The film is a bulk cell with no surfaces, whose plane is held at this strain from the same composition's stress-free wurtzite phase (positive is tensile). Its height is free. Values in r²SCAN, PBEsol and LDA are each relaxed again in that functional, on its own lattice. Gaps are between the last filled and the first empty level on four k-points that include Γ, after a search for lower electronic states, and HSE06's are on the r²SCAN+rVV10 structures. Optical permittivities and Born charges are by perturbation theory, on k-points that our DFT code refines. The ions' harmonic response, the stiffness and the Berry phases are by finite differences on a shifted 2×2×2 k-mesh.", "definitions": "Permittivities are relative and at fixed strain, stiffnesses are at fixed field, and piezoelectric constants are the proper ones. All are those of one domain, with no part from moving walls, hopping defects or a change of phase. Axis 3 is c, from a cation to the anion that it bonds along c, and the tensors are averaged about it. d33f = e33/C33 and e31f = e31 − e33·C13/C33 are a clamped film's, kt² = e33²/(e33² + ε₀·ε33·C33), and the sound speed is the longitudinal one at open circuit. Stiffnesses are the slopes of the stress in the strained state, and C13 is that of σ3. The effective polar frequency is that at which one vibration with all the Born charges' strength would give the ions' part of the permittivity. The shifts are means along axis 3, for a field or a strain along it, and linearity is tested only there. Coordinations are Hoppe's effective ones.", "known_errors": ["Mean errors of r²SCAN+rVV10 against measurements at room temperature, with marks that were set beforehand: undoped wurtzites' stiffness, 5% on 15 values (mark 10%); undoped wurtzites' piezoelectric constants, 17% on 6 values (mark 20%); undoped wurtzites' static permittivity, 8% on 5 values (mark 15%); d33 in wurtzite alloys other than AlScN, 57% on 4 values (mark 30%), which misses; their gain in d33, 37% on 6 changes with doping (mark 50%); wurtzites' optical permittivity, 12% on 11 values (mark 10%) and 37% on 5 changes with doping (mark 50%), which misses.", "For GaN alone, the sizes were off by these amounts: static permittivity +0 to +1% (2 values); stiffness −2 to +5% (5 values); optical permittivity +1% (1 value).", "Most alloys' measured values are films' or resonators', and laboratories differ by up to about half, so that error may not all be the method's. Strained films, GaN's piezoelectric constants and hosts other than AlN, GaN and ZnO weren't checked against measurements.", "Against denser k-meshes, in three alloys, the semilocal permittivities, stiffnesses and e33 moved by 0.2% at most, and the shears' e by under 2%.", "In 8 polar cells VASP, along our DFT code's patterns of shifts, differed on average by 12.6% in the ions' part of ε33, 1.2% in e33 and 0.3% in C33.", "In 12 nitride alloys, the standard deviation between two or three quasi-random arrangements was 0 to 8% in e33, 1 to 12% in d33f and 0 to 5% in ε33."], "phases": {"wurtzite": {"static_permittivity_33": {"r²SCAN+rVV10": 15.29, "r²SCAN": 15.31, "PBEsol": 16.31, "LDA": 15.8}, "static_permittivity_11": {"r²SCAN+rVV10": 11.37, "r²SCAN": 11.5, "PBEsol": 12.0, "LDA": 11.58}, "optical_permittivity_33": {"r²SCAN+rVV10": 6.08, "r²SCAN": 6.05, "PBEsol": 6.73, "LDA": 6.56}, "optical_permittivity_11": {"r²SCAN+rVV10": 5.98, "r²SCAN": 5.95, "PBEsol": 6.52, "LDA": 6.41}, "e33_C_per_m2": {"r²SCAN+rVV10": 2.52, "r²SCAN": 2.45, "PBEsol": 2.57, "LDA": 2.66}, "e31_C_per_m2": {"r²SCAN+rVV10": -0.48, "r²SCAN": -0.43, "PBEsol": -0.47, "LDA": -0.52}, "e15_C_per_m2": {"r²SCAN+rVV10": -0.12, "r²SCAN": -0.09, "PBEsol": -0.11, "LDA": -0.14}, "d33f_pm_per_V": {"r²SCAN+rVV10": 13.27, "r²SCAN": 13.0, "PBEsol": 14.63, "LDA": 14.15}, "e31f_C_per_m2": {"r²SCAN+rVV10": -1.93, "r²SCAN": -1.82, "PBEsol": -2.01, "LDA": -2.12}, "thickness_coupling_kt2_percent": {"r²SCAN+rVV10": 19.8, "r²SCAN": 19.0, "PBEsol": 20.6, "LDA": 21.2}, "C33_GPa": {"r²SCAN+rVV10": 190, "r²SCAN": 188, "PBEsol": 176, "LDA": 188}, "C11_GPa": {"r²SCAN+rVV10": 235, "r²SCAN": 232, "PBEsol": 224, "LDA": 240}, "C12_GPa": {"r²SCAN+rVV10": 113, "r²SCAN": 107, "PBEsol": 107, "LDA": 117}, "C13_GPa": {"r²SCAN+rVV10": 109, "r²SCAN": 106, "PBEsol": 105, "LDA": 114}, "C44_GPa": {"r²SCAN+rVV10": 85, "r²SCAN": 85, "PBEsol": 80, "LDA": 83}, "sound_speed_along_c_km_per_s": {"r²SCAN+rVV10": 5.63, "r²SCAN": 5.6, "PBEsol": 5.44, "LDA": 5.56}, "gap_eV": {"r²SCAN+rVV10": 1.94, "r²SCAN": 1.96, "PBEsol": 1.53, "LDA": 1.72, "HSE06": 2.75}, "lattice_constants_A": {"r²SCAN+rVV10": [3.459, 5.09], "r²SCAN": [3.466, 5.111], "PBEsol": [3.46, 5.09], "LDA": [3.427, 5.037]}, "what_explains_them_in_r²SCAN+rVV10": {"c_over_a": 1.472, "mean_u": 0.403, "least_and_most_buckling_of_a_column_A": [0.27, 0.61], "volume_per_cation_site_A3": 26.36, "density_g_per_cm3": 7.484, "by_element": {"Ga": {"coordination": 3.9, "bond_A": 1.99, "bader_charge_e": 1.62, "born_charge_11_33_e": [2.76, 2.83], "shift_against_N_pm_per_MV_per_cm": 0.35, "shift_against_N_pm_per_percent_of_strain": 1.21}, "Lu": {"coordination": 4.1, "bond_A": 2.201, "bader_charge_e": 1.96, "born_charge_11_33_e": [2.82, 3.39], "shift_against_N_pm_per_MV_per_cm": 0.59, "shift_against_N_pm_per_percent_of_strain": 2.53}, "N": {"coordination": 3.7, "bond_A": 2.037, "bader_charge_e": -1.73, "born_charge_11_33_e": [-2.78, -3.02]}}, "mean_stress_in_the_plane_GPa": 7.3, "effective_polar_frequency_11_33_per_cm": [471, 390], "ions'_part_of_the_permittivity_33": {"linear": 9.22, "between fields of ±1 MV/cm": 9.23}, "with_the_ions_clamped": {"e33_C_per_m2": -0.61, "C33_GPa": 330}, "ions'_part_of_e33_C_per_m2": {"linear": 3.13, "between strains of ±0.5%": 3.13}}}}, "changes": {"from": "GaN with Lu on 33.3% of the cation sites, as a (0001) film at 0% biaxial strain", "the wurtzite phase's static permittivity along c": {"r²SCAN+rVV10": 2.35, "r²SCAN": 2.33, "PBEsol": 2.69, "LDA": 2.61, "methods_agree_on_the_sign": "yes"}, "the wurtzite phase's e33, in C/m²": {"r²SCAN+rVV10": 0.77, "r²SCAN": 0.79, "PBEsol": 0.86, "LDA": 0.87, "methods_agree_on_the_sign": "yes"}, "the wurtzite phase's d33 with its plane clamped, in pm/V": {"r²SCAN+rVV10": 5.48, "r²SCAN": 5.6, "PBEsol": 6.6, "LDA": 6.22, "methods_agree_on_the_sign": "yes"}, "the wurtzite phase's thickness coupling kt², in %": {"r²SCAN+rVV10": 9.1, "r²SCAN": 9.3, "PBEsol": 10.4, "LDA": 10.3, "methods_agree_on_the_sign": "yes"}, "the wurtzite phase's C33, in GPa": {"r²SCAN+rVV10": -35, "r²SCAN": -37, "PBEsol": -37, "LDA": -38, "methods_agree_on_the_sign": "yes"}}, "r²SCAN+rVV10_structure_of_the_wurtzite_phase": {"cell_A": [[10.376, 0.0, 0.0], [0.0, 11.981, 0.0], [0.0, 0.0, 10.179]], "fractional_positions": {"Ga": "0.9987 0.0134 0.0010; 0.1676 0.2410 0.0019; 0.9973 0.1586 0.2537; 0.9919 0.0086 0.5051; 0.1467 0.2572 0.5037; 0.9932 0.1725 0.7540; 0.1645 0.4126 0.7564; 0.9897 0.6703 0.2586; 0.1508 0.9246 0.2583; 0.9888 0.4940 0.5120; 0.9955 0.6717 0.7461; 0.1587 0.9229 0.7520; 0.3325 0.1695 0.2664; 0.5085 0.4051 0.2651; 0.5151 0.2463 0.5044; 0.3425 0.4952 0.0112; 0.5028 0.7461 0.9998; 0.5163 0.9190 0.2595; 0.5163 0.7496 0.5068; 0.5042 0.9095 0.7483; 0.8328 0.2451 0.0022; 0.6718 0.1584 0.2600; 0.6758 0.9960 0.5080; 0.8322 0.2489 0.5055; 0.6768 0.1649 0.7500; 0.8293 0.4128 0.7549; 0.6554 0.4965 0.0014; 0.8383 0.9203 0.2593; 0.6813 0.5020 0.5072; 0.8285 0.7500 0.5095; 0.6743 0.6680 0.7548; 0.8418 0.9251 0.7483", "Lu": "0.1584 0.4091 0.2301; 0.9954 0.4975 0.9742; 0.1582 0.7585 0.0014; 0.1535 0.7546 0.4894; 0.3325 0.9997 0.0074; 0.5010 0.2543 0.0008; 0.3376 0.9970 0.4781; 0.3272 0.1646 0.7282; 0.5075 0.4184 0.7322; 0.3404 0.6730 0.2398; 0.3294 0.4926 0.4804; 0.3342 0.6674 0.7463; 0.6700 0.0004 0.9911; 0.8303 0.4107 0.2433; 0.8320 0.7587 0.9868; 0.6723 0.6678 0.2445", "N": "0.9957 0.0025 0.1951; 0.1650 0.2262 0.1958; 0.9918 0.1682 0.4462; 0.1389 0.4121 0.4437; 0.9994 0.0102 0.6956; 0.1428 0.2586 0.6948; 0.9991 0.1747 0.9463; 0.1828 0.4069 0.9614; 0.9922 0.5187 0.1869; 0.1527 0.7601 0.2231; 0.9769 0.6546 0.4540; 0.1438 0.9319 0.4465; 0.9973 0.4989 0.7131; 0.1532 0.7595 0.7088; 0.9974 0.6698 0.9340; 0.1511 0.9333 0.9442; 0.3381 0.0013 0.2309; 0.5025 0.2423 0.2178; 0.3306 0.1856 0.4646; 0.5230 0.4095 0.4632; 0.3340 0.9817 0.6987; 0.5186 0.2389 0.6978; 0.3250 0.1703 0.9423; 0.4965 0.4281 0.9451; 0.3484 0.4867 0.2186; 0.5086 0.7694 0.1906; 0.3475 0.6771 0.4605; 0.5263 0.9077 0.4501; 0.3159 0.4910 0.6937; 0.5209 0.7507 0.6977; 0.3381 0.6590 0.9732; 0.4989 0.8995 0.9383; 0.6731 0.0004 0.2065; 0.8341 0.2307 0.1945; 0.6729 0.1605 0.4523; 0.8323 0.4117 0.4583; 0.6720 0.9994 0.7030; 0.8330 0.2508 0.6971; 0.6784 0.1733 0.9399; 0.8119 0.4064 0.9508; 0.6505 0.4897 0.1938; 0.8460 0.7645 0.2001; 0.6726 0.6642 0.4570; 0.8365 0.9168 0.4537; 0.6886 0.5113 0.6978; 0.8340 0.7570 0.7051; 0.6566 0.6570 0.9514; 0.8516 0.9329 0.9368"}}, "run_times": ["one phase's search with PET-MAD, and its r²SCAN+rVV10 relaxations in our DFT code (96 atoms): 214 s on 4 vCPUs (AMD EPYC).", "one phase's search with PET-MAD, and its r²SCAN+rVV10 relaxations in our DFT code (96 atoms): 116 s on 8 vCPUs (AMD EPYC).", "one phase's r²SCAN+rVV10 relaxations in our DFT code as a clamped film, with starts and steps from PET-MAD (96 atoms): 121 s on 8 vCPUs (AMD EPYC).", "r²SCAN+rVV10 relaxations and responses to fields and strains, for 1 phase, in our DFT code (96 atoms): 11,288 s on 16 vCPUs (Intel Xeon).", "the phases relaxed again in r²SCAN, in our DFT code, with steps from PET-MAD (96 atoms): 367 s on 8 vCPUs (Intel Xeon).", "r²SCAN relaxations and responses to fields and strains, for 1 phase, in our DFT code (96 atoms): 8,995 s on 16 vCPUs (Intel Xeon).", "the phases relaxed again in PBEsol, in our DFT code, with steps from PET-MAD (96 atoms): 68 s on 8 vCPUs (AMD EPYC).", "PBEsol relaxations and responses to fields and strains, for 1 phase, in our DFT code (96 atoms): 4,193 s on 16 vCPUs (AMD EPYC).", "the phases relaxed again in LDA, in our DFT code, with steps from PET-MAD (96 atoms): 120 s on 8 vCPUs (AMD EPYC).", "LDA relaxations and responses to fields and strains, for 1 phase, in our DFT code (96 atoms): 7,265 s on 16 vCPUs (Intel Xeon).", "HSE06 single points in our DFT code, with a search for lower electronic states (96 atoms): 15 s on one H100."]}